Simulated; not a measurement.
{"formula": "Rb3BiSe3", "space_group": "P2_13", "property": "electric field gradients and quadrupole couplings", "method": {"name": "r²SCAN+rVV10", "program": "dft", "known_error": "In our tests on 74 crystals, 83 quadrupole couplings of various elements lay typically 10% from the measured ones, and within 25% four times in five, though small ones can be far off."}, "notes": ["The gradients are for atoms at rest. Vzz is the tensor's principal value of largest size. A coupling is the size of eQVzz/h, for the isotope's tabulated quadrupole moment Q (Stone, IAEA, INDC(NDS)-0833, 2021, and for Bi arXiv:2503.19488). A site's number counts its element's sites in the structure's order. The gradients are calculated with harder PAW data than usual, which can change the gradients at elements other than Bi by about a tenth.", "Spin–orbit coupling is left out, which can move the gradients at and beside Bi. In our tests it moved some heavy elements' by next to nothing, and Bi's in Bi₂Se₃ by over half.", "The remaining notes are on the crystal's structure and ground state.", "Without spin–orbit coupling, the gap in r²SCAN+rVV10 of a compound of Pb, Bi or Po can be far wider than the real one, as it is in PbTe and Bi₂Te₃.", "With spin–orbit coupling a gap in r²SCAN+rVV10 is usually too narrow, so it needn't be nearer the real one than the gap without."], "caution": "The crystal's structure or ground state is in some doubt; see the notes after the results.", "values": {"sites": {"Rb1": {"Vzz_1e21_V_per_m2": -1.38, "asymmetry": 0.0, "isotope": "87Rb", "quadrupole_coupling_size_MHz": 4.44, "highest_NQR_line_MHz": 2.22}, "Rb2": {"Vzz_1e21_V_per_m2": -2.49, "asymmetry": 0.0, "isotope": "87Rb", "quadrupole_coupling_size_MHz": 8.03, "highest_NQR_line_MHz": 4.01}, "Rb3": {"Vzz_1e21_V_per_m2": 0.185, "asymmetry": 0.0, "isotope": "87Rb", "quadrupole_coupling_size_MHz": 0.598, "highest_NQR_line_MHz": 0.299}, "Bi": {"Vzz_1e21_V_per_m2": -31.1, "asymmetry": 0.0, "Vzz_axis": "along ⟨111⟩", "isotope": "209Bi", "quadrupole_coupling_size_MHz": 317, "highest_NQR_line_MHz": 52.8}, "Se": {"Vzz_1e21_V_per_m2": 32.4, "asymmetry": 0.14}}}, "structure": {"cell": {"a": 10.08}, "sites": [["Rb", "4a", 0.07, 0.07, 0.07], ["Rb", "4a", 0.3141, 0.3141, 0.3141], ["Rb", "4a", 0.8239, 0.8239, 0.8239], ["Bi", "4a", 0.5343, 0.5343, 0.5343], ["Se", "12b", 0.0015, 0.2177, 0.3893]], "relaxed_in": "r²SCAN+rVV10", "starting_structure": "a calculated one from the Materials Project"}, "ground_state": {"method": "r²SCAN+rVV10", "program": "dft", "energy_above_hull_meV_per_atom": 0, "magnetic_order": "none"}, "notes_on_the_results": {"notes": ["Among the atoms of Bi, Vzz lies along 4 different directions.", "By Löwdin's projections, Bi's p orbital along the axis of Vzz holds 0.99 electrons, and the two across it 0.80 each on average. These counts move charge from anions to cations, so they compare only between sites with like neighbours, and to about 0.03 electron. In our tests an imbalance of under 0.2 electron followed the gradient poorly.", "The remaining notes are on the crystal's structure and ground state.", "The ground state's band edges weren't searched for again with spin–orbit coupling, so its gap with that may be too wide."]}, "run_times": {"this_property": ["r²SCAN+rVV10 single point with electric field gradients (28 atoms, 54 k-points, 800 eV cutoff): 70 s on 16 vCPUs (AMD EPYC).", "r²SCAN+rVV10 single point (28 atoms, 54 k-points): 35 s on 16 vCPUs (AMD EPYC).", "Together these used 28 vCPU-minutes."]}}